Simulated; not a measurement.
{"formula": "VPd3Cu2", "space_group": "P4/mmm", "property": "magnetocrystalline anisotropy and orbital moments", "method": {"name": "r²SCAN with spin–orbit coupling, in the projected form, by second variation, summed by tetrahedra", "program": "dft", "known_error": "On 20 ferromagnetic metals in our tests, given their measured structures and orders, it had the measured easy direction for 16 and the anisotropy constant within a factor of two for 10, but another order can reverse its sign. r²SCAN has no unique form for spins that can tilt. On 60 random magnets with small cells, in the DFT code but with smearing, older PAW data and coarser k-meshes, the spin–orbit part in its multicollinear form, which we trust less, differed from the projected form's by a median of 21%, and had the other sign for 6. In the projected form, second variation came within 10% of self-consistent runs for 56 of the 58 of those that had both."}, "notes": ["In the calculated order, spins are opposed in half of the V–V pairs at 2.79 Å and in all at 3.95 Å. The real crystal's pattern can be another.", "The anisotropy is for 0 K, and includes the dipolar energy. We haven't tested the orbital moments against measurements.", "The remaining notes are on the crystal's structure and ground state.", "r²SCAN can give a metal moments that are too large, or that the real one lacks, and can choose the wrong order."], "caution": "The crystal's structure or ground state is in some doubt; see the notes after the results.", "values": {"anisotropy_constant_MJ_per_m3": 0.12, "anisotropy_energy_meV_per_magnetic_atom": 0.062, "easy_axis": "b", "hard_axis": "c", "direction_is_clear_of_the_k_point_error": true, "orbital_moments_μB": {"spins along b": {"V": 0.013}, "spins along a": {"V": 0.009}}}, "structure": {"cell": {"a": 2.791, "c": 10.522}, "sites": [["V", "1a", 0, 0, 0], ["Pd", "1d", 0.5, 0.5, 0.5], ["Pd", "2h", 0.5, 0.5, 0.1731], ["Cu", "2g", 0, 0, 0.3399]], "relaxed_in": "r²SCAN", "starting_structure": "a calculated one from the Alexandria database"}, "ground_state": {"method": "r²SCAN", "program": "dft", "energy_above_hull_meV_per_atom": 30, "magnetic_order": "antiferromagnetic"}, "notes_on_the_results": {"notes": ["Spin–orbit coupling is added to the collinear state by second variation. In r²SCAN the spin moments within atomic spheres are V ±1.72 μB.", "The easiest direction is b. Spins along a cost 0.062 meV per magnetic atom more, and along c, the hardest, 0.076. The barrier between the first two is K = 0.121 MJ/m³, to within about 0.058 from the k-points and how they are summed. The order has less symmetry than the crystal, and this is for the domain whose spins are reversed by the shortest step along b and kept by that along a.", "In meV per magnetic atom, the energy along a less that along b is made of +0.054 from spin–orbit coupling in second variation with smearing, +0.059 from removing the smearing and −0.051 from the dipolar fields between the atoms (without a sample's shape). Half the change in each element's spin–orbit energy is V −0.055, Pd +0.109, Cu −0.018. That splits what two elements cause together equally between them, and would add up to the first part if second order were exact. The shares leave out what removing the smearing adds, so they are at best a rough guide to which element causes the anisotropy.", "Orbital moments are means over a site's atoms, projected on orthogonalised (Löwdin) atomic orbitals, in second variation, and positive where parallel to the atom's spin.", "The dipolar part is summed over the spin density of the run without spin–orbit coupling. It leaves out each atom's field on itself, taking an atom to be all the points that lie nearest to it. With touching spheres as the atoms, it would be −0.053 meV per magnetic atom, in place of −0.051.", "In its projected form, r²SCAN sees the spin density only along the direction that is being tested, so a tilt of the spins away from that direction has no exchange field.", "The finest k-mesh has 2,048 points. The directions' energies are summed on it by tetrahedra, which have no smearing but converge more slowly with the k-mesh. The density, the spin and orbital moments and the elements' shares have a Gaussian smearing of 0.1 eV. The PAW data and the cutoff, of 495 eV, are the defaults of the DFT code.", "The remaining notes are on the crystal's structure and ground state.", "In its magnetic order, a distortion strains the crystal by up to 0.5%, which is averaged out in the structure that is given."]}, "run_times": {"this_property": ["r²SCAN single point (12 atoms, 256 k-points, spin-polarised): 46 s on 8 vCPUs (Intel Xeon).", "NumPy and SciPy, dipolar sum over the spin density: 7 s on 8 vCPUs (Intel Xeon).", "r²SCAN single point with force-theorem magnetic anisotropy, continued from the converged state, 2 runs (12 atoms, 256 k-points, spin-polarised): 3.0 min and 10 min (2,048-point k-mesh for the non-self-consistent bands) on 8 vCPUs (Intel Xeon).", "Together these used 1.9 vCPU-hours."]}}